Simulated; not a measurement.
{"formula": "BaO2", "space_group": "Pnma", "property": "infrared spectrum", "method": {"name": "r²SCAN, from the harmonic vibrations at Γ and the Born charges", "program": "dft", "known_error": "In our tests of r²SCAN on 200 measured infrared and Raman lines of 41 crystals, half of the frequencies were within 1.6% and nine in ten within 7%, soft ones worst, but no intensity was compared with a measurement."}, "notes": ["By symmetry, the optical modes are 6Ag + 3B1g + 6B2g + 3B3g, seen in Raman spectra alone; 5B1u + 2B2u + 5B3u, seen in infrared spectra alone; and 3Au, seen in neither.", "Only a few kinds of bond are examined in naming a mode's motion, so it may also stretch others.", "The lines are at their harmonic, transverse frequencies. Stability away from Γ wasn't calculated. Intensities are areas, averaged over directions and for a mole of the formula as it's written. A relative one has the largest as 100, and is null where symmetry forbids the line. Brackets give the direction of the field that is absorbed. Only the main shares of the kinetic energy are given.", "The remaining notes are on the crystal's structure and ground state.", "The gap in r²SCAN is typically 20 to 30% too narrow, by our tests."], "values": {"infrared_active_lines": 12, "strongest_line_cm-1": 138, "its_intensity_km_per_mol": 210, "total_intensity_km_per_mol": 930, "highest_polar_longitudinal_frequency_cm-1": 931, "lines": [{"frequency_cm-1": 64, "symmetry": "Ag", "relative_intensity": null, "raman_active": true, "kinetic_energy": "Ba 98%"}, {"frequency_cm-1": 81, "symmetry": "B3u (∥ a)", "relative_intensity": 12, "raman_active": false, "kinetic_energy": "Ba 89%"}, {"frequency_cm-1": 83, "symmetry": "B2g", "relative_intensity": null, "raman_active": true, "kinetic_energy": "Ba 95%"}, {"frequency_cm-1": 88, "symmetry": "B3g", "relative_intensity": null, "raman_active": true, "kinetic_energy": "Ba 91%"}, {"frequency_cm-1": 90, "symmetry": "Au", "relative_intensity": null, "raman_active": false, "kinetic_energy": "Ba 95%"}, {"frequency_cm-1": 103, "symmetry": "Ag", "relative_intensity": null, "raman_active": true, "kinetic_energy": "Ba 89%"}, {"frequency_cm-1": 114, "symmetry": "B1u (∥ c)", "relative_intensity": 22, "raman_active": false, "kinetic_energy": "Ba 81%, O 19%"}, {"frequency_cm-1": 119, "symmetry": "B2g", "relative_intensity": null, "raman_active": true, "kinetic_energy": "Ba 89%"}, {"frequency_cm-1": 124, "symmetry": "B1g", "relative_intensity": null, "raman_active": true, "kinetic_energy": "Ba 99%"}, {"frequency_cm-1": 135, "symmetry": "Ag", "relative_intensity": null, "raman_active": true, "kinetic_energy": "O 98%", "motion": "shifts O₂ groups"}, {"frequency_cm-1": 138, "symmetry": "B2u (∥ b)", "relative_intensity": 100, "raman_active": false, "kinetic_energy": "O 87%", "motion": "shifts O₂ groups"}, {"frequency_cm-1": 143, "symmetry": "B3u (∥ a)", "relative_intensity": 76, "raman_active": false, "kinetic_energy": "O 79%, Ba 21%", "motion": "shifts O₂ groups"}, {"frequency_cm-1": 149, "symmetry": "Au", "relative_intensity": null, "raman_active": false, "kinetic_energy": "O 97%", "motion": "shifts O₂ groups"}, {"frequency_cm-1": 160, "symmetry": "B1u (∥ c)", "relative_intensity": 47, "raman_active": false, "kinetic_energy": "O 85%"}, {"frequency_cm-1": 170, "symmetry": "Ag", "relative_intensity": null, "raman_active": true, "kinetic_energy": "O 93%", "motion": "turns O₂ groups"}, {"frequency_cm-1": 180, "symmetry": "B2g", "relative_intensity": null, "raman_active": true, "kinetic_energy": "O 95%", "motion": "shifts O₂ groups"}, {"frequency_cm-1": 188, "symmetry": "B3g", "relative_intensity": null, "raman_active": true, "kinetic_energy": "O 96%", "motion": "shifts O₂ groups"}, {"frequency_cm-1": 194, "symmetry": "B2g", "relative_intensity": null, "raman_active": true, "kinetic_energy": "O 97%", "motion": "turns O₂ groups"}, {"frequency_cm-1": 198, "symmetry": "B1g", "relative_intensity": null, "raman_active": true, "kinetic_energy": "O 100%"}, {"frequency_cm-1": 202, "symmetry": "B3u (∥ a)", "relative_intensity": 20, "raman_active": false, "kinetic_energy": "O 95%", "motion": "turns O₂ groups"}, {"frequency_cm-1": 215, "symmetry": "B1u (∥ c)", "relative_intensity": 72, "raman_active": false, "kinetic_energy": "O 81%, Ba 19%"}, {"frequency_cm-1": 233, "symmetry": "B3u (∥ a)", "relative_intensity": 33, "raman_active": false, "kinetic_energy": "O 96%", "motion": "shifts O₂ groups"}, {"frequency_cm-1": 250, "symmetry": "Ag", "relative_intensity": null, "raman_active": true, "kinetic_energy": "O 96%", "motion": "shifts O₂ groups"}, {"frequency_cm-1": 265, "symmetry": "B3g", "relative_intensity": null, "raman_active": true, "kinetic_energy": "O 95%", "motion": "turns O₂ groups"}, {"frequency_cm-1": 268, "symmetry": "B2u (∥ b)", "relative_intensity": 51, "raman_active": false, "kinetic_energy": "O 95%", "motion": "turns O₂ groups"}, {"frequency_cm-1": 271, "symmetry": "Au", "relative_intensity": null, "raman_active": false, "kinetic_energy": "O 97%", "motion": "turns O₂ groups"}, {"frequency_cm-1": 272, "symmetry": "B1g", "relative_intensity": null, "raman_active": true, "kinetic_energy": "O 99%"}, {"frequency_cm-1": 296, "symmetry": "B1u (∥ c)", "relative_intensity": 11, "raman_active": false, "kinetic_energy": "O 96%", "motion": "shifts O₂ groups"}, {"frequency_cm-1": 317, "symmetry": "B2g", "relative_intensity": null, "raman_active": true, "kinetic_energy": "O 93%", "motion": "shifts O₂ groups"}, {"frequency_cm-1": 929, "symmetry": "B1u (∥ c)", "relative_intensity": 0, "raman_active": false, "kinetic_energy": "O 100%", "motion": "stretches O–O"}, {"frequency_cm-1": 929, "symmetry": "B2g", "relative_intensity": null, "raman_active": true, "kinetic_energy": "O 100%", "motion": "stretches O–O"}, {"frequency_cm-1": 930, "symmetry": "Ag", "relative_intensity": null, "raman_active": true, "kinetic_energy": "O 100%", "motion": "stretches O–O"}, {"frequency_cm-1": 931, "symmetry": "B3u (∥ a)", "relative_intensity": 0, "raman_active": false, "kinetic_energy": "O 100%", "motion": "stretches O–O"}]}, "structure": {"cell": {"a": 8.6, "b": 5.367, "c": 4.332}, "sites": [["Ba", "4c", 0.1238, 0.25, 0.1607], ["O", "4c", 0.3124, 0.25, 0.6013], ["O", "4c", 0.4293, 0.25, 0.8481]], "relaxed_in": "r²SCAN", "starting_structure": "a guess, made by putting other elements into another crystal's structure, and relaxing or resizing it with learned potentials"}, "ground_state": {"method": "r²SCAN", "program": "dft", "energy_above_hull_meV_per_atom": 23, "magnetic_order": "none"}, "notes_on_the_results": {"notes": ["The Born charges, as means over directions and each element's atoms, are 2.87 for Ba and −1.43 for O.", "The remaining notes are on the crystal's structure and ground state.", "The crystal lies 23 meV per atom above another structure of this formula, a measured one (COD 9013413) in space group I4/mmm."]}, "run_times": {"this_property": ["r²SCAN DFPT Γ-point phonons, permittivity and Born charges with their ground state (12 atoms, 48 k-points, further k-points of its own for the field's response): 21 s on 16 vCPUs (AMD EPYC)."]}}